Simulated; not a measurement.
{"formula": "Na2PaNpTe4", "space_group": "P2/m", "property": "Mössbauer parameters", "of": {"nucleus": "237Np"}, "method": {"name": "r²SCAN+rVV10", "program": "dft", "known_error": "In our tests its isomer shifts missed 6 measured ones by 6 mm/s on average, of a range of 92."}, "notes": ["The parameters are for atoms at rest. They are calculated with harder PAW data than usual. Velocities are for the γ ray of 59.54 keV. The coupling is eQVzz, for the ground level's tabulated quadrupole moment Q of +3886 mb (Stone, IAEA, INDC(NDS)-0833, 2021).", "The isomer shift is against NpAl₂, from the density at the nucleus by a straight line that is fitted to the measured shifts of 6 sites. So few sites, of which only one is in a metal, make the known error itself unsure. The one of Np(VI) was missed by 16 mm/s when it was left out of the fit. We haven't compared this nucleus's calculated couplings with measured ones.", "Spin–orbit coupling is left out, which can move the gradients at and beside Pa, Np and Te. In our tests it moved some heavy elements' by next to nothing, and Bi's in Bi₂Se₃ by over half.", "The gradients are those of the magnetic state, whose order, uneven filling of the orbitals or slight distortion can give a site a gradient or an asymmetry that the structure's symmetry forbids.", "The remaining notes are on the crystal's structure and ground state.", "Few compounds of Pa have been made, so a missing competing phase is likelier than usual.", "A partly filled 5f shell has several states in r²SCAN, and a calculation can end in one that is up to 0.1 eV per atom above the lowest, with another gap and another ranking of the magnetic orders. In our tests, r²SCAN's volumes for metals with moments on uranium, plutonium or americium ran from 6% too small to 15% too large.", "The ground state's moments on protactinium and neptunium are the spins alone, without the orbital moments that spin–orbit coupling brings. The real moments on protactinium and neptunium, and their order, may be quite different, and in many such metals they vanish.", "DFT can miss strong correlation in the 5f bands of protactinium and neptunium, so the real states at the Fermi level may be quite different.", "r²SCAN+rVV10 can give a metal moments that are too large, or that the real one lacks, and can choose the wrong order."], "caution": "The crystal's structure or ground state is in some doubt; see the notes after the results.", "values": {"sites": {"Np": {"isomer_shift_mm_per_s": 24, "quadrupole_coupling_mm_per_s": null}}}, "structure": {"cell": {"a": 7.737, "b": 4.39, "c": 7.941, "beta": 108.29}, "sites": [["Na", "1a", 0, 0, 0], ["Na", "1e", 0.5, 0.5, 0], ["Pa", "1f", 0, 0.5, 0.5], ["Np", "1g", 0.5, 0, 0.5], ["Te", "2m", 0.2466, 0, 0.7433], ["Te", "2n", 0.2489, 0.5, 0.2565]], "relaxed_in": "r²SCAN+rVV10", "starting_structure": "a calculated one from the Alexandria database"}, "ground_state": {"method": "r²SCAN+rVV10", "program": "dft", "energy_above_hull_meV_per_atom": 11, "magnetic_order": "antiferromagnetic", "kind_of_order_is_decided_in_this_method": false}, "notes_on_the_results": {"notes": ["At Np the calculation gives a quadrupole coupling eQVzz of −5.41 mm/s, from Vzz = −2.77 at 48° to its shortest bond (to Te) and η = 0.13, with Vzz in 10²¹ V/m².", "No quadrupole coupling is given as a value, since the f shell may be partly filled, and this calculation can't be relied on for which of its orbitals are filled.", "No hyperfine field is given, since at Np it usually comes mostly from the 5f electrons' orbital moment, which needs spin–orbit coupling.", "The remaining notes are on the crystal's structure and ground state.", "The magnetic order is undecided, since the lowest states are too close to rank with confidence.", "Spin–orbit coupling takes the ground state's density of states at the Fermi level from 0.29 to 0.35 per eV per atom."]}, "run_times": {"this_property": ["r²SCAN+rVV10 single point with electric field gradients (16 atoms, 384 k-points, spin-polarised, 800 eV cutoff): 15 min on 32 vCPUs (Intel Xeon).", "r²SCAN+rVV10 single point with electric field gradients (16 atoms, 210 k-points, spin-polarised, 800 eV cutoff): 30 min on 16 vCPUs (Intel Xeon).", "Together these used 16 vCPU-hours."]}}